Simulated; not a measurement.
{"formula": "Sn6SiO8", "space_group": "F-43m", "property": "a calculation that gave no result", "of": {"calculation": "a search for hops corrected by DFT", "settings": {"ion": "Sn", "by": "vacancy", "directions": 1}}, "method": {"name": "a search for hops corrected by DFT, for the crystal as relaxed in r²SCAN", "program": "UPET 0.3.1, and the DFT code"}, "notes": ["The remaining notes are on the crystal's structure and ground state.", "The gap in r²SCAN is typically 20 to 30% too narrow, by our tests."], "caution": "The crystal's structure or ground state is in some doubt; see the notes after the results.", "structure": {"cell": {"a": 10.358}, "sites": [["Sn", "24f", 0.2411, 0, 0], ["Si", "4c", 0.25, 0.25, 0.25], ["O", "16e", 0.1579, 0.1579, 0.1579], ["O", "16e", 0.8964, 0.8964, 0.8964]], "relaxed_in": "r²SCAN", "starting_structure": "a calculated one from the Open Quantum Materials Database"}, "ground_state": {"method": "r²SCAN", "program": "dft", "energy_above_hull_meV_per_atom": 54, "magnetic_order": "none"}, "notes_on_the_results": {"notes": ["No barrier is given for Sn by vacancies, since DFT didn't settle the saddle in 10 steps from the learned potential's structure. The search ran in the learned potential PET-MAD, in a supercell of 60 atoms that repeats every 10.4 Å, with the crystal's lattice held. The vacancy is made by removing Sn²⁺, against a uniform background charge. In PET-MAD the perfect supercell is slightly unstable: relaxed from small random shifts, its atoms end up to 0.39 Å from their sites, and its energy falls by 5.6 meV per atom, or 0.33 eV in all. The hops are those of the distorted supercell, with one of each kind standing for the rest. As the potential relaxes it in this supercell, without DFT, the vacancy can rest in several forms. The lowest turned up only along one of the paths, and is split, with one Sn between two empty sites that lie 3.53 Å apart (that Sn has 4 O at 1.92 to 2.02 Å). Another, which is 0.60 eV higher, is on a single site. In r²SCAN, the plain vacancy is the lowest, and the form that turned up along a path is 2.02 eV higher. Energies are counted from the vacancy's lowest form, and the potential's values, in the same supercell, are in brackets. Those values and all of the potential's other figures below come from structures that the potential relaxed and DFT didn't. The potential's figures are counted from its own lowest form, which it puts 0.60 eV below the one that is lowest in r²SCAN. The hops calculated in r²SCAN are one of 3.79 Å along ⟨110⟩, with its saddle at 0.41 eV (1.18); one of 3.53 Å along ⟨110⟩, at 0.76 eV (1.17). DFT's steps broke off before they had settled the saddle at 0.76 eV, so that energy is only the last step's, and is no result. The potential's own energies, on structures that it relaxed and DFT didn't, give 1.18 eV in this supercell. Taken as they stand, DFT's give a path in all three directions at 0.76 eV. That figure comes from a run that broke down, so it is no result. The potential's own figures are also in doubt, since the vacancy's forms shift against each other by 0.51 eV between supercells of 60 and 240 atoms. Within one search, any second potential only recalculates the energies, with no atom moved, and its figures aren't given here.", "The remaining notes are on the crystal's structure and ground state.", "Another structure of this formula, a measured one (COD 9010609) in space group P6_3mc, lies 9 meV per atom below the crystal."]}, "run_times": {"this_calculation": ["The learned potential PET-MAD, relaxations and nudged elastic bands for a vacancy's hops, then single points of the smaller cell in PET-OMat (59 atoms, at least 3 paths, minima and saddles relaxed again with 239 atoms): 45 min on 16 vCPUs (AMD EPYC).", "The learned potential PET-MAD, finite-difference Hessian to precondition DFT's steps, 4 runs (59 atoms): 59 to 67 s each on 4 vCPUs (AMD EPYC), summing to 4.2 min.", "r²SCAN single point, 25 runs (59 atoms, 1 k-point, charged cell): 16 to 26 s each on 4 vCPUs (AMD EPYC), summing to 8.4 min.", "Together these used 13 vCPU-hours."]}}